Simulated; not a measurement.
{"formula": "K4UNb3O12", "space_group": "Im-3m", "property": "refractive index and optical absorption", "method": {"name": "r²SCAN+U by independent particles, moved to HSE06's gap, without excitons, local fields, phonons or spin–orbit coupling", "program": "dft", "known_error": "We have no test on magnets, and in our tests on 54 other crystals with direct gaps over 1.2 eV, it missed the refractive index measured below the gap by 3% on average."}, "notes": ["Spin–orbit coupling, which is left out, splits a partly filled f shell, and may change the gap and this spectrum markedly.", "The onsets share the error of HSE06's gap. We have no test on such magnets, and in our tests on four magnetic dioxides of actinides HSE06 missed the measured gap by 0.3 eV on average.", "The remaining notes are on the crystal's structure and ground state.", "The ground state's moments on uranium are the spins alone, without the orbital moments that spin–orbit coupling brings. The real moments on uranium, and their order, may be quite different, or they may vanish.", "In our tests on UO₂, CeO₂ and CeF₃, the gap in r²SCAN+U was about 1 to 3 eV too narrow (against the measured gaps in Chen and Kaltsoyannis, J. Phys. Chem. C 126, 11426, 2022; Lukens et al., Chemical Science, 2023; and Itoh et al., Journal of Luminescence, 2009).", "With spin–orbit coupling a gap in r²SCAN+U is usually too narrow, so it needn't be nearer the real one than the gap without.", "r²SCAN+U can choose the wrong magnetic order, or give one to a crystal that really has none."], "caution": "The crystal's structure or ground state is in some doubt; see the notes after the results.", "structure": {"cell": {"a": 8.155}, "sites": [["K", "8c", 0.25, 0.25, 0.25], ["U", "2a", 0, 0, 0], ["Nb", "6b", 0, 0.5, 0.5], ["O", "12d", 0.25, 0, 0.5], ["O", "12e", 0.2604, 0, 0]], "relaxed_in": "r²SCAN+U (U = 1 eV on uranium)", "starting_structure": "a calculated one from the Alexandria database"}, "values": {"refractive_index_at_long_wavelengths": 2.17, "electronic_permittivity": 4.71, "refractive_index_at_589_nm": 2.25, "abbe_number": null, "onset_of_direct_absorption_at_1_per_μm_eV": 3.89, "onset_above_band_gap_eV": 1.2, "onset_of_direct_absorption_at_10_per_μm_eV": 4.45, "direct_absorption_at_589_nm_per_μm": 0, "efficiency_of_an_ideal_solar_cell_0.5_μm_thick_by_direct_absorption_percent": 0.8}, "ground_state": {"method": "r²SCAN+U", "program": "dft", "energy_above_hull_meV_per_atom": 33, "magnetic_order": "antiferromagnetic"}, "notes_on_the_results": {"notes": ["Every transition is moved up by 1.04 eV, which makes the least direct gap 2.70 eV, as in HSE06. That is also its band gap. The calculated cell, of 40 atoms, is nearly 8 copies of a smaller one, whose bands it folds together, so the least direct gap here may be an indirect gap of that smaller cell.", "The transition across r²SCAN+U's least direct gap is weak: its Kane energy 2|p|²/m is 0.01 eV, as a mean over polarisations. That is summed over the 3 transitions within about 0.03 eV of the lowest. The first transition at that point whose mean Kane energy is 1 eV or more lies 1.67 eV higher.", "Direct absorption that is under 1 per μm, but can still matter in a thick piece, begins at the least direct gap of 2.70 eV.", "The polarisations' onsets lie close together: their spread, from where one reaches 1 per μm to where all do, is 0.01 eV.", "Up to 10 eV, the mean ε₂, smoothed by 0.1 eV, has peaks of 8.6 at 5.2 eV, 6.8 at 5.8 eV, 3.2 at 8.0 eV and 3.7 at 9.5 eV.", "The mean index rises by 0.0672 from 656 to 486 nm, for an Abbe number of 18.7, which doesn't count, since the crystal absorbs at or near those wavelengths.", "Sunlight (AM1.5G) offers 4.0 mA/cm² above the band gap of 2.70 eV, of which a film 500 nm thick on a mirror, with no reflection at its front, absorbs 0.4. With only the radiative loss of a perfect absorber with that gap, a film's efficiency would be 0.8%.", "In a magnet one shift for all transitions is crude, and those within an ion's own shell, which colour many such crystals, are missing. Its magnetic order, with its orbitals, has less symmetry than the given structure, and so adds to any difference between polarisations. Domains, or warmth, would average that part out. With uranium, spin–orbit coupling could lower the edge by anything from almost nothing to about 1.2 eV, and no value from this spectrum is corrected for that. If p, d or f levels of uranium form a band edge, spin–orbit coupling mixes them, which can brighten a weak or forbidden transition, though not one that parity forbids. r²SCAN+U misplaces the f levels of uranium, so the transitions from or to them are unreliable.", "The remaining notes are on the crystal's structure and ground state.", "The spins lie 7.1 Å or more apart and hardly couple, so they would be paramagnetic at all but the lowest temperatures.", "The ground state's band edges weren't searched for again with spin–orbit coupling, so its gap with that may be too wide."]}, "run_times": {"this_property": ["HSE06 single point with band energies, 3 runs (40 atoms, 18 k-points, spin-polarised): from 6.4 min (bands at 1 k-point) to 8.4 min (bands at 4 k-points) on 32 vCPUs (Intel Xeon), summing to 21 min.", "PBEsol+U single point, 2 runs (40 atoms, 4 k-points, spin-polarised): 22 to 25 s each on 4 vCPUs (Intel Xeon).", "PBEsol+U search for the lowest filling of the orbitals (40 atoms, 4 k-points, spin-polarised, light settings): 62 s on 4 vCPUs (Intel Xeon).", "r²SCAN+U single point with independent-particle optics, 2 runs (40 atoms, 108 k-points, spin-polarised): 2.1 min (1 k-point for the optics, 110 empty bands) and 56 min (171 empty bands, k·p interpolation between the k-points) on 16 vCPUs (Intel Xeon).", "Together these used 27 vCPU-hours."]}}